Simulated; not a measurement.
{"formula": "La3AgSnSe7", "space_group": "P6_3", "property": "band gap's change with temperature", "method": {"name": "the non-adiabatic theory of Allen, Heine and Cardona, with r²SCAN's electrons and harmonic phonons from displaced atoms in a supercell", "program": "VASP 6.6.1, with our DFT code for the Born charges, the electronic permittivity and the expansion's effect on the gap; UPET 0.3.1 for the learned potentials; phonopy 4.13.0 to test the phonons; and our own scripts for the force constants, the longest polar waves, Fröhlich's estimate and the expansion", "known_error": "In our tests on tetrahedral group IV, III–V and II–VI semiconductors, 12 slopes near 300 K were typically 12% off measurement, mostly too gentle, and 15 zero-point shifts 40% off (most against the values in Miglio et al., arXiv:2011.12765), mostly too large in size, but other crystals may err far more: in LiH the method missed nearly all of the gap's measured fall from 0 to 300 K."}, "notes": ["Each shift, and each change of the cell, is from the static crystal, whose atoms are at rest. A band edge's shift is positive upward in energy. The edges' wave vectors are the ground state's, and a real or warm crystal may order its valleys otherwise. Excitons, spin–orbit coupling and the phonons' anharmonicity are left out.", "The thermal expansion is by the quasi-harmonic approximation to first order, in the learned potential PET-OMat, on a structure that the potential relaxed and DFT didn't. Its strains are put on the cell that is given, and DFT gives their effect on the gap.", "Such potentials' expansions are typically 10 to 20% off measurement, and sometimes far more, and they often err on which axis expands more.", "The phonons were calculated in one supercell, of 48 atoms and with one wave vector for its electrons, and interpolated to a mesh of 8×8×12, with a correction for longer polar waves.", "A broadening of the levels by 20 meV leaves the polar phonons' part of the slope unsure by about 20%, and usually too steep.", "The interpolation has the atoms' dipoles but not their quadrupoles, which overstates the piezoelectric coupling to sound, and can steepen the gap's fall by a few hundredths of a meV/K.", "r²SCAN puts the empty f bands of La too low, so its conduction edge may have more f character than the real one, and shift differently.", "The vibrations are calculated without rVV10, in the cell that was relaxed with it.", "Fröhlich's binding, αħω, is what the field of the polar phonons alone would give a carrier at its band edge, and is only for comparison. Its mass is the square of the mean of √m over directions and over the edge's bands, a polar phonon's energy from the edge.", "A band edge's k is in the reciprocal vectors of the cell that is given.", "The remaining notes are on the crystal's structure and ground state.", "r²SCAN+rVV10 puts Cu's and Ag's filled d levels too high, so such a compound's gap is typically 0.6 to 1.1 eV too narrow, and can close."], "caution": "Some of these results are doubtful; see the notes after them.", "values": {"slope_at_300_K_meV_per_K": null, "zero_point_shift_meV": null, "shift_at_300_K_meV": null, "change_from_0_to_300_K_meV": null, "band_gap_at_300_K_in_r²SCAN+rVV10_eV": null, "by_vibrations_at_a_fixed_lattice": {"slope_at_300_K_meV_per_K": -0.74, "zero_point_shift_meV": -114, "shift_at_300_K_meV": -275}, "valence_edge_at_a_fixed_lattice": {"at": "Γ", "slope_at_300_K_meV_per_K": 0.25, "zero_point_shift_meV": 44, "shift_at_300_K_meV": 101}, "conduction_edge_at_a_fixed_lattice": {"at": "a point near k = (0, 0, 0.33)", "slope_at_300_K_meV_per_K": -0.48, "zero_point_shift_meV": -70, "shift_at_300_K_meV": -174}, "frohlich_coupling": {"hole": 1.3, "electron": 1.4}, "frohlich_binding_meV": {"hole": 30, "electron": 33}, "frohlich_mass_m_e": {"hole": 0.74, "electron": 0.85}, "mean_electronic_permittivity": 8.1, "mean_static_permittivity": 16.7, "mean_polar_phonon_meV": 22, "mean_phonon_meV": 15, "rms_displacement_along_one_axis_pm": {"Se": {"0 K": 4.4, "300 K": 9.8}, "Ag": {"0 K": 4.7, "300 K": 13.2}, "Sn": {"0 K": 3.9, "300 K": 9.9}, "La": {"0 K": 3.8, "300 K": 9.6}}}, "structure": {"cell": {"a": 10.839, "c": 6.26}, "sites": [["Ag", "2a", 0, 0, 0], ["La", "6c", 0.1347, 0.3576, 0.4409], ["Sn", "2b", "1/3", "2/3", 0.8586], ["Se", "2b", "1/3", "2/3", 0.2558], ["Se", "6c", 0.0886, 0.5734, 0.6914], ["Se", "6c", 0.1037, 0.2691, 0.9628]], "relaxed_in": "r²SCAN+rVV10", "starting_structure": "a calculated one from the Materials Project"}, "ground_state": {"method": "r²SCAN+rVV10", "program": "our DFT code", "energy_above_hull_meV_per_atom": 0, "band_gap_eV": 1.71, "band_gap_with_spin_orbit_eV": 1.62, "magnetic_order": "none"}, "notes_on_the_results": {"notes": ["The crystal distorts, or has imaginary modes at rest or under a slight strain, in the learned potential PET-MAD, which relaxes the structure in place of DFT.", "The expansion changes the volume by +0.32% at 0 K and +1.25% at 300 K, by which temperature it has changed a by +0.12% and c by +1.00%.", "That would move the gap by +8 meV at 0 K and +32 meV at 300 K, with a slope of +0.099 meV/K.", "A check by a second learned potential gave no usable result.", "With that expansion the gap's shifts at 0 and 300 K would be −106 and −243 meV, with a slope of −0.638 meV/K. Those totals are too unsure to be among the values, and the shifts at a fixed lattice aren't those of a real crystal.", "Halving that mesh moves the shifts at 0 and 300 K by 17 and 7 meV, and the slope by 0.05 meV/K.", "In VASP's runs for the vibrations, the gap between the wave vectors of the ground state's edges is 1.74 eV before any shift.", "The real gap of some compounds of Ag or divalent Sn widens with warming. If this is such a crystal, even the slope's sign may be wrong. After our tests, and with our DFT code, this method gave PbTe +0.03 meV/K in all and −0.08 at a fixed lattice, against a measured +0.3 to +0.5 (quoted in arXiv:1809.02643)."]}, "run_times": {"this_property": ["Our DFT code, r²SCAN single point (24 atoms, 45 k-points): 41 s on 4 vCPUs (AMD EPYC).", "Our DFT code, r²SCAN DFPT permittivity and Born charges with their ground state (24 atoms, 45 k-points, further k-points of its own for the field's response): 2.8 min on 16 vCPUs (AMD EPYC).", "The learned potential PET-MAD, relaxation (24 atoms): 18 s on 4 vCPUs (AMD EPYC).", "The learned potential PET-OMat, relaxation, and quasi-harmonic phonons in supercells (24-atom unit cell): 3.6 min on 4 vCPUs (AMD EPYC).", "Our DFT code, r²SCAN+rVV10 single point, 4 runs (24 atoms, 96 k-points): 19 to 24 s each on 16 vCPUs (AMD EPYC), summing to 87 s.", "Our DFT code, r²SCAN+rVV10 single point with band energies, 4 runs (24 atoms, 36 k-points): from 29 s (bands at 34 k-points) to 41 s (bands at 33 k-points) on 16 vCPUs (AMD EPYC), summing to 2.4 min."]}}